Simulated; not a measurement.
{"formula": "V2Al5Ge5", "space_group": "Cmcm", "property": "optical response and colour of a metal", "method": {"name": "r²SCAN", "program": "dft", "known_error": "In our tests on 21 metals, its reflectance near 633 nm missed the measured one by 4 percentage points in the median, but by 19 to 28 in copper, TiN and AuAl₂, and in an earlier test by 38 in VN."}, "notes": ["The spectrum is that of independent particles, without local fields or spin–orbit coupling. The free electrons' damping isn't calculated, but taken as 0.1 eV. The transitions between bands are smeared by 0.1 eV, and their lifetimes, which would smooth peaks and dips, are left out.", "A reflectance is a flat surface's at normal incidence, and the colour is that of its mirror reflection in daylight. They and ε are means over polarisations. The film is free-standing and has that mean ε, and the sunlight is AM1.5G. The sphere is far smaller than the wavelength, and a value for a range is a mean over photon energy. The dip is the lowest clear local minimum from 390 to 750 nm, and its place is only rough.", "The lowest plasmon is taken as the first energy at which ε₁ rises through zero with an ε₂ under 2, or under 5 if that zero is sharp. The strongest peak of energy loss can lie far higher. Over 8 eV ε₁ often grazes zero, so the plasmon can be many eV wide, and another zero could have counted. Its energy hasn't been tested against measurement."], "values": {"unscreened_plasma_energy_of_free_electrons_eV": 2.6, "least_unscreened_plasma_energy_over_polarisations_eV": 2.02, "polarisation_of_plasmon_and_onset": "along c", "lowest_plasmon_eV": 17.5, "interband_onset_eV": null, "reflectance_percent": {"450 nm": 58, "550 nm": 57, "633 nm": 55, "650 nm": 54}, "permittivity_at_633_nm": {"ε1": 15, "ε2": 27}, "dip_in_reflectance": {"wavelength_nm": 720, "reflectance_percent": 53}, "interband_ε2": {"0.5 eV": 57, "0.75 eV": 38, "1 eV": 36, "1.25 eV": 31, "1.5 eV": 26, "2 eV": 28, "3 eV": 25, "5 eV": 13}, "colour_CIELAB": {"L*": 80, "a*": -1, "b*": 0, "C*": 1}, "sunlight_absorbed_by_an_opaque_piece_percent": 43, "daylight_through_a_10_nm_film_percent": 14, "width_of_hyperbolic_range_eV": 0.0, "absorption_of_a_small_sphere_in_water_um2_per_um3": {"400 to 700 nm": 8.3, "700 to 1350 nm": 3.6}, "mean_interband_ε2_from_800_to_2500_nm": 36}, "structure": {"cell": {"a": 5.374, "b": 12.844, "c": 11.378}, "sites": [["V", "8g", 0.2457, 0.1087, 0.25], ["Al", "4c", 0, 0.2884, 0.25], ["Al", "8f", 0, 0.0431, 0.6279], ["Al", "8f", 0, 0.3343, 0.5475], ["Ge", "4c", 0, 0.7782, 0.25], ["Ge", "8f", 0, 0.1566, 0.0569], ["Ge", "8f", 0, 0.4661, 0.1335]], "relaxed_in": "r²SCAN", "starting_structure": "a measured one from the Crystallography Open Database"}, "ground_state": {"method": "r²SCAN", "program": "dft", "energy_above_hull_meV_per_atom": 60, "magnetic_order": "none"}, "notes_on_the_results": {"notes": ["The free electrons' plasma energy is 2.60 eV (2.0 along a, 2.6 along b and 3.1 along c). The plasmon is given for light polarised along c, where the crystal conducts best. That polarisation's ε₁ first rises through zero at 0.27 eV, but with an ε₂ of 134 that is too damped to count as a plasmon. The lowest zero that is sharp, or has little loss, is the plasmon at 17.50 eV.", "For light polarised along c, the ε₂ of the transitions between bands is already over 1 at 0.3 eV, the lowest energy that is looked at, so no onset is given. A clear window, in which it stays under 1 just above the plasmon, is looked for only where the plasmon lies under 5 eV.", "At 633 nm, depending on the polarisation, it reflects 52% along a, 55% along b and 57% along c, a contrast of 5 points.", "The absorption of a small sphere of it in water has no strong, clear peak between 0.5 and 5 eV, but rises to 35 μm² per μm³ by 5 eV. The sphere's plasmon needs ε₁ near −3.5 and a small ε₂.", "From 0.44 eV to 0.74 eV, ε₁ is negative for one polarisation and positive for another, and that is the widest of several such stretches. But to count as hyperbolic it has to be larger in size than ε₂ in both, and no such range is 0.05 eV wide. Within that stretch it comes nearest at 0.60 eV, where ε is 28 + 37i along a, 19 + 37i along b and −21 + 70i along c."]}, "run_times": {"this_property": ["r²SCAN single point with independent-particle optics (24 atoms, 180 k-points, 137 empty bands): 38 min on 16 vCPUs (AMD EPYC)."]}}